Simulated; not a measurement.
{"formula": "Sr2CuF8", "space_group": "P-1", "property": "band gap and magnetic moments under pressure", "method": {"name": "r²SCAN, from cells of slightly less and more volume with the shape and atoms relaxed, at 0 K", "program": "dft", "known_error": "In our tests of r²SCAN on nine mostly stiff crystals without moments, the gap's dE/d ln V was on average 1.0 eV from the measured one and its dE/dP 7 meV per GPa, though a soft crystal's error per GPa can be many times that, and those tests say nothing of a magnet's slopes."}, "notes": ["The remaining notes are on the crystal's structure and ground state.", "Where the moments lie on non-metals, the gap in r²SCAN can be far narrower than a hybrid functional's.", "r²SCAN can choose the wrong magnetic order, or give one to a crystal that really has none."], "caution": "The crystal's structure or ground state is in some doubt; see the notes after the results.", "structure": {"cell": {"a": 4.546, "b": 4.897, "c": 7.328, "alpha": 71.6, "beta": 76.77, "gamma": 82.43}, "sites": [["Sr", "2i", 0.3426, 0.4345, 0.3074], ["Cu", "1a", 0, 0, 0], ["F", "2i", 0.2304, 0.694, 0.962], ["F", "2i", 0.1874, 0.3838, 0.6692], ["F", "2i", 0.3093, 0.9198, 0.5055], ["F", "2i", 0.7576, -0.0401, 0.8575]], "relaxed_in": "r²SCAN", "starting_structure": "a calculated one from the Alexandria database"}, "values": {"gap_slope_with_pressure_meV_per_GPa": null, "gap_slope_with_log_volume_eV": null, "least_direct_gap_slope_with_log_volume_eV": null, "log_moment_slope_with_log_volume": null, "hydrostatic_bulk_modulus_GPa": null}, "ground_state": {"method": "r²SCAN", "program": "dft", "energy_above_hull_meV_per_atom": 87, "band_gap_eV": 1.22, "magnetic_order": "ferromagnetic", "kind_of_order_is_decided_in_this_method": false}, "notes_on_the_results": {"notes": ["Under pressure the cell's shape doesn't follow smoothly, so the numbers that follow may be far off, and don't count as results. With 2% less and more volume (steps of 0.02 in ln V), and the shape and atoms relaxed, in the same magnetic order, the pressure changes by +0.63 and −0.47 GPa, which is a bulk modulus of 27.7 GPa. Each 1% of volume changes a by −0.49%, b by 1.08% and c by 0.33%, and the angles too. The r²SCAN gap changes by −75 meV when squeezed and by +50 meV when stretched. Those make no single slope. The squeezed side alone gives a dE/d ln V of 3.77 eV and the stretched side 2.51, and neither counts as a result. The least direct gap changes by −57 meV when squeezed and by +36 meV when stretched. Those make no single slope. The squeezed side alone gives a dE/d ln V of 2.84 eV and the stretched side 1.81, and neither counts as a result. The integral of the spin density's size, which is 0.10 μB per atom, changes by +0.25% when squeezed and by −0.05% when stretched, so d ln m/d ln V is −0.08. The net moment doesn't change.", "The remaining notes are on the crystal's structure and ground state.", "The crystal's relaxation moved far from the starting structure.", "Started from a learned potential's guess instead, DFT relaxes the crystal into another form, with space group P-1 and 12.85 Å³ per atom, which is 63 meV per atom lower, and which the energy above the hull doesn't count.", "The magnetic order is undecided, since the lowest states are too close to rank with confidence.", "The gap depends on the order: in r²SCAN and on the same k-points, another state, with opposed spins and no net moment, has a gap that is 0.06 eV wider."]}, "run_times": {"this_property": ["r²SCAN relaxation in a fixed cell, 11 runs (11 atoms, 280 k-points, spin-polarised): from 30 s (1 step) to 2.0 min (6 steps) on 16 vCPUs (Intel Xeon), summing to 15 min.", "r²SCAN single point with band energies, 3 runs (11 atoms, 280 k-points, spin-polarised): from 21 s (bands at 108 k-points) to 44 s (bands at 109 k-points) on 16 vCPUs (Intel Xeon), summing to 98 s.", "Together these used 4.5 vCPU-hours."]}}